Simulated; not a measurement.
{"formula": "Ca2MgAu4Zn3", "space_group": "P-4m2", "property": "relaxed structure and formation energy", "method": {"name": "r²SCAN", "program": "our DFT code", "known_error": "On alloys and other crystals with few anions or none in our tests, it missed measured formation enthalpies by 0.05 eV per atom and volumes by 1.5% on average. Its competing phases and elements may have used any of our builds. Put on one zero, their energies agreed within 0.13 meV per atom in nine of ten, but about one magnetic run in fifty ended in another state."}, "notes": ["A learned potential took the relaxation's first steps, and DFT finished it. No distortion of lower symmetry was looked for, except any that an order of spins or orbitals brings, so the crystal may be unstable against one.", "The values with spin–orbit coupling rest on a further run, with no atom moved. All the others leave it out. In our tests on six compounds, our DFT code and VASP differed by 0.01 eV per atom on average in the coupling's effect on the formation energy.", "The hull is built from a list of measured and predicted phases of these elements, in the same method. Most of those were relaxed by a learned potential and then loosely by DFT, which in a few left the potential's cell as it was.", "In our tests the cohesive energies of 22 transition metals missed by 0.4 eV per atom on average, and a compound carries its elements' errors in proportion.", "The states at the Fermi level are averaged over about 0.1 eV.", "A label such as Au1 counts that element's sites, in the structure's order.", "Our list of phases has no other structure of this formula, so none was compared."], "values": {"formation_energy_eV_per_atom": -0.555, "energy_above_hull_meV_per_atom": 45, "cohesive_energy_eV_per_atom": 2.95, "band_gap_eV": 0.0, "states_at_fermi_level_per_eV_per_atom": 0.37, "unenhanced_sommerfeld_coefficient_mJ_per_K2_per_mol_of_atoms": 0.87, "density_g_per_cm3": 8.8, "volume_Å3_per_atom": 20.53, "magnetic_order": "none", "formation_energy_with_spin_orbit_eV_per_atom": -0.567, "band_gap_with_spin_orbit_eV": 0.0, "states_at_fermi_level_with_spin_orbit_per_eV_per_atom": 0.37, "dimensions_of_bonding": 3, "is_polar": false, "nearest_neighbours_Å": {"Au–Zn": 2.51, "Mg–Au": 2.68, "Ca–Zn": 3.26}, "neighbours": {"Ca": "6 Zn (4 at 3.26 and 2 at 3.64 Å), 8 Au (4 at 3.32 and 4 at 3.38 Å) and 2 Mg at 3.64 Å", "Mg": "4 Au at 2.68 Å, 4 Zn at 3.04 Å and 4 Ca at 3.64 Å [distorted cuboctahedron]", "Au1 and Au2": "4 Zn at 2.59 Å, 4 Au at 3.04 Å and 4 Ca at 3.38 Å [distorted cuboctahedron]", "Au3": "3 Zn (1 at 2.51 and 2 at 2.68 Å), 2 Mg at 2.68 Å and 4 Ca at 3.32 Å", "Zn1": "4 Au at 2.68 Å, 4 Mg at 3.04 Å and 4 Ca at 3.64 Å [distorted cuboctahedron]", "Zn2": "5 Au (1 at 2.51 and 4 at 2.59 Å) and 4 Ca at 3.26 Å"}, "lowest_mixture_of_other_formulas": [{"formula": "Ca3Au4Zn4", "space_group": "Immm", "share_of_atoms": 0.55, "formation_energy_eV_per_atom": -0.619, "structure_is_by_analogy": true}, {"formula": "CaAu2Zn2", "space_group": "I4/mmm", "share_of_atoms": 0.25, "formation_energy_eV_per_atom": -0.547, "structure_is_from": "OQMD"}, {"formula": "MgAu", "space_group": "Pm-3m", "share_of_atoms": 0.2, "formation_energy_eV_per_atom": -0.61, "structure_is_from": "the Materials Project"}], "energy_above_that_mixture_meV_per_atom": 45}, "structure": {"cell": {"a": 4.301, "c": 11.1}, "sites": [["Ca", "2g", 0, 0.5, 0.2645], ["Mg", "1a", 0, 0, 0], ["Au", "1c", 0.5, 0.5, 0.5], ["Au", "1d", 0, 0, 0.5], ["Au", "2g", 0, 0.5, 0.8557], ["Zn", "1b", 0.5, 0.5, 0], ["Zn", "2g", 0, 0.5, 0.6295]], "relaxed_in": "r²SCAN", "before_relaxation": {"source": "a calculated one from the Alexandria database", "space_group": "P-4m2", "cell": {"a": 4.455, "c": 10.781}, "sites": [["Ca", "2g", 0, 0.5, 0.2649], ["Mg", "1a", 0, 0, 0], ["Au", "1c", 0.5, 0.5, 0.5], ["Au", "1d", 0, 0, 0.5], ["Au", "2g", 0, 0.5, 0.8609], ["Zn", "1b", 0.5, 0.5, 0], ["Zn", "2g", 0, 0.5, 0.6269]]}}, "notes_on_the_results": {"notes": ["The formation energy is relative to fcc Ca, hcp Mg, fcc Au and hcp Zn.", "No lower state came from starting with parallel spins."]}, "run_times": {"relaxation_and_ground_state": ["The learned potential PET-MAD, first guess at the structure, which DFT may not use (10 atoms): 10 s on 4 vCPUs (Intel Xeon).", "Our DFT code, r²SCAN single point, 5 runs (10 atoms): from 11 s (144 k-points, light settings) to 23 s (432 k-points) on 4 vCPUs (AMD EPYC), summing to 90 s.", "Our DFT code, r²SCAN relaxation (10 atoms, 196 k-points, 5 steps): 13 s on 16 vCPUs (AMD EPYC).", "Our DFT code, r²SCAN single point with band energies (10 atoms, 256 k-points, bands at 121 k-points): 17 s on 16 vCPUs (AMD EPYC).", "Our DFT code, r²SCAN single point with density of states (10 atoms, 147 k-points, 1,176-point k-mesh for the density of states): 18 s on 16 vCPUs (AMD EPYC).", "Our DFT code, r²SCAN+SOC single point with density of states (10 atoms, 147 k-points, 1,176-point k-mesh for the density of states): 56 s on 16 vCPUs (AMD EPYC).", "Together these used 34 vCPU-minutes."]}}